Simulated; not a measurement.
{"formula": "Ba8P5", "space_group": "C2/m", "property": "magnetic moments under pressure", "method": {"name": "r²SCAN+rVV10, from cells of slightly less and more volume with the shape and atoms relaxed, at 0 K", "program": "dft", "known_error": "In our tests of r²SCAN on three strongly magnetic metals, the net moment's fall with pressure was within 12% of the measured one in two of them, but three times too small in YFe₂, and in 29 crystals whose d ln m/d ln V was 1 or more, another meta-GGA found no magnetic order in half, and typically differed by a factor of two in the rest."}, "caution": "Some of these results are doubtful; see the notes after them.", "structure": {"cell": {"a": 15.108, "b": 9.333, "c": 10.715, "beta": 131.1}, "sites": [["Ba", "4i", 0.004, 0, 0.6996], ["Ba", "4i", 0.4637, 0, 0.6657], ["Ba", "8j", 0.2224, 0.2186, 0.1684], ["P", "2a", 0, 0, 0], ["P", "4h", 0, 0.2631, 0.5], ["P", "4i", 0.2856, 0, -0.0006]], "relaxed_in": "r²SCAN+rVV10", "starting_structure": "a calculated one from the Alexandria database"}, "values": {"log_moment_slope_with_log_volume": -0.41, "hydrostatic_bulk_modulus_GPa": 16.5}, "ground_state": {"method": "r²SCAN+rVV10", "program": "dft", "energy_above_hull_meV_per_atom": 98, "magnetic_order": "ferromagnetic", "kind_of_order_is_decided_in_this_method": false}, "notes_on_the_results": {"notes": ["With 2% less and more volume (steps of 0.02 in ln V), and the shape and atoms relaxed, in the same magnetic order, the pressure changes by +0.32 and −0.34 GPa, which is a bulk modulus of 16.5 GPa. Each 1% of volume changes a by 0.62%, b by 0.08% and c by 0.74%, and the angles too.", "The integral of the spin density's size, which is 0.08 μB per atom, changes by +0.77% when squeezed and by −0.89% when stretched, so d ln m/d ln V is −0.41. The net moment changes by +0.007 and −0.008 μB per formula unit.", "Its elastic constants didn't settle whether the structure is mechanically stable, and these results are for it with its symmetry kept.", "The remaining notes are on the crystal's structure and ground state.", "The magnetic order is undecided, since a rougher run with opposed spins, which are slight within the atomic spheres, ended near or below parallel spins and wasn't followed up. DFT often gives a metal weak moments that the real one lacks, so this one's may not be real."]}, "run_times": {"this_property": ["r²SCAN+rVV10 relaxation in a fixed cell, 9 runs (13 atoms, 180 k-points, spin-polarised): from 31 s (1 step) to 2.3 min (4 steps) on 16 vCPUs, summing to 11 min."]}}